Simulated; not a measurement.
{"material": "amorphous SiO₂/largely crystalline HfO₂ with an oxide layer of 75% Ge and 25% Be", "family": "dipole layers between amorphous silica and largely crystalline hafnia", "design": {"dopant": "Ge", "codopant": "Be", "share": 25}, "added_cations_1e14_per_cm2": {"Be": 1.81, "Ge": 5.44}, "method": "Learned potentials made this structure. NEP89 quenched the two films, and PET-MAD relaxed them, and then, with every mass set to 25 u, melted the middle of the stack at 5000 K, held it at 3200 K for 4.5 ps, cooled it to 1400 K in 9 ps and then to 100 K, and relaxed it. r²SCAN at 500 eV (PAW, Γ point, dipole correction) then relaxed it for up to 12 steps, towards 0.12 eV/Å. Atoms tagged 0 stayed where the potentials put them, and those tagged 2 moved as one body. The undoped stacks' and crystalline oxides' values were calculated beforehand in the DFT code, with the same PAW files. A threshold shift is the vacuum step of a blank, which is the same stack with a layer of HfO₂, less this stack's.", "check_against_measurements": "This method missed its check: for six elements, differences between mean shifts were 0.32 V off, where 0.25 was allowed and predicting no change gives 0.44. That supports a large change's direction, and not its size. The other quantities are unchecked. No measured shift was compared for Be. No measured shift was compared for Ge.", "limits": "There is no silicon channel, gate metal or fixed charge, and the layer was put at the interface by hand. The potentials have no explicit long-range electrostatics. PET-MAD's energies favour large dipoles more than r²SCAN's do, so it probably exaggerates differences between layers. The slab's free faces can set its gap. The melt's height is fixed by an assumed volume for each oxide, which the added thickness mostly repeats.", "note": "This is one small glass. Its step scatters from glass to glass by 0.6 to 1.2 V, depending on the layer, so only the mean of many is a prediction. A state's shares are as the DFT code divides it among the atoms, and another division would give other shares.", "zero_of_the_shifts": "The blank only adds HfO₂ to HfO₂, which should shift nothing, yet its vacuum step lies 0.26 ± 0.05 V from that of the stack with no layer, for an unknown cause. So the zero of these shifts is unsure by about that much, and those from the blank were mostly more negative than the measured ones. This layer's mean shift is negative from the blank and positive from the stack with no layer, so the calculation doesn't show which way it moves a threshold.", "threshold_shift_of_all_cells_V": {"mean": -0.013, "standard_error": 0.083, "cells": 125, "mean_from_the_stack_with_no_layer": 0.26}, "r2SCAN": {"vacuum_step_hafnia_less_silica_eV": -1.237, "slab_gap_eV": 3.618, "highest_filled_state_shares": {"Si": 0.0, "O": 0.94, "Hf": 0.06, "Be": 0.0, "Ge": 0.0}, "lowest_empty_state_shares": {"Si": 0.02, "O": 0.57, "Hf": 0.16, "Be": 0.01, "Ge": 0.24}, "threshold_shift_V": 0.077, "largest_force_left_eV_per_angstrom": 0.046, "dopants": {"Be": {"effective_coordination_number": 3.4, "oxygen_bond_angstrom": 1.6, "share_of_its_oxygens_on_Si": 0.0, "share_of_its_oxygens_on_Hf": 0.86}, "Ge": {"effective_coordination_number": 3.93, "oxygen_bond_angstrom": 1.752, "share_of_its_oxygens_on_Si": 0.29, "share_of_its_oxygens_on_Hf": 0.67}}, "Si_O_Si_bridges": 43, "oxygens_on_one_Si": 10, "O_O_bonds": 0}, "structure_from_the_learned_potentials": {"cell_angstrom": [10.5, 10.5, 29.0], "elements": "Si Si O O Si O Si O Si Si O O O O O O Si O O Si O O Si O O O O O Si O O O O Si O O Si Si O O Si O Si Si O O Si Si O O O O O O Si O O O O O O O Si O O Si O Si Si O O Si O O O O O O Hf O Hf O O O Hf O O O O O O O Hf O O Hf O O O Hf O Hf Hf Hf Hf O Hf O Hf Hf O Hf O O O O O Hf O O Hf Hf O O Hf Hf O O O O O O O O O Hf Hf O O O Hf O Hf Hf Be Ge Ge Be O O O O O O O Ge O Ge O O O O Ge O Ge O", "tags": "0101000011100001110111100100111111100110000111000101011000111001111011102221111221112111112212221111212212212112212121122121211112111222112111121111111111111111111111", "positions_angstrom": [[4.026, 0.804, 6.084], [9.285, 3.798, 10.686], [7.85, 9.579, 5.238], [8.178, 6.668, 9.763], [6.425, 9.243, 5.996], [7.815, 1.216, 8.452], [9.622, 6.257, 5.914], [5.628, 2.714, 8.732], [4.777, 7.826, 10.583], [3.014, 2.463, 10.597], [1.675, 4.854, 11.213], [0.784, 2.546, 5.394], [5.471, 4.987, 5.445], [0.204, 5.222, 5.213], [9.85, 6.064, 7.532], [3.558, 6.822, 10.304], [6.923, 2.056, 9.505], [1.599, 9.888, 9.367], [6.724, 6.075, 7.506], [6.734, 6.354, 9.069], [10.055, 4.407, 9.438], [3.737, 3.828, 10.127], [1.926, 4.104, 12.632], [9.876, 7.841, 5.567], [8.093, 5.905, 5.404], [4.489, 9.399, 10.459], [2.8, 4.302, 5.333], [1.184, 4.244, 7.406], [9.759, 4.899, 13.441], [6.478, 0.908, 10.554], [1.374, 6.332, 9.224], [2.124, 1.933, 9.342], [0.371, 1.011, 13.445], [4.84, 4.092, 8.996], [5.916, 5.096, 9.67], [3.598, 0.368, 7.618], [8.024, 10.09, 8.362], [2.066, 6.343, 10.705], [5.843, 7.63, 9.409], [4.524, 2.376, 5.928], [1.084, 0.961, 5.697], [5.212, 10.276, 5.612], [9.383, 9.387, 5.808], [8.702, 8.037, 10.511], [0.738, 8.745, 14.396], [4.04, 1.306, 10.869], [1.238, 4.073, 5.794], [2.177, 0.593, 8.407], [4.113, 4.438, 7.585], [4.112, 2.722, 16.014], [6.049, 7.687, 5.597], [5.346, 7.482, 12.071], [2.629, 0.649, 5.216], [8.105, 9.33, 9.761], [9.895, 1.34, 12.186], [6.734, 9.429, 7.598], [9.28, 9.691, 7.413], [1.032, 0.646, 7.284], [7.851, 3.182, 10.223], [2.438, 2.67, 12.107], [1.76, 9.72, 11.892], [10.432, 10.447, 5.115], [4.257, 4.004, 6.028], [1.743, 7.185, 12.052], [10.215, 2.605, 11.253], [0.688, 9.6, 10.678], [10.322, 8.221, 10.476], [0.467, 5.274, 8.426], [5.14, 0.216, 11.138], [8.177, 8.039, 12.048], [9.987, 0.132, 11.119], [6.55, 6.152, 5.911], [5.446, 9.856, 23.073], [7.912, 8.437, 21.73], [2.897, 9.98, 23.186], [1.328, 9.881, 19.317], [2.787, 5.07, 13.598], [0.238, 1.206, 21.247], [2.826, 2.814, 17.533], [10.42, 10.007, 23.229], [9.748, 1.433, 22.876], [5.346, 5.877, 15.764], [0.08, 8.233, 21.023], [6.765, 2.894, 14.979], [9.515, 4.77, 22.743], [10.212, 6.339, 14.041], [10.13, 9.536, 16.984], [8.468, 1.685, 12.954], [4.769, 6.786, 18.673], [0.27, 4.875, 21.235], [3.008, 6.637, 23.114], [7.936, 4.585, 21.559], [7.987, 4.52, 19.197], [0.512, 3.096, 23.023], [8.381, 6.463, 23.204], [6.668, 10.041, 21.503], [9.914, 4.435, 18.74], [9.888, 1.732, 18.349], [5.223, 5.207, 21.009], [2.0, 6.85, 13.977], [5.476, 1.381, 21.267], [6.353, 8.204, 18.949], [4.151, 8.319, 22.624], [1.841, 3.092, 21.497], [10.116, 8.661, 18.957], [2.664, 8.346, 21.21], [1.553, 10.043, 21.58], [7.21, 5.792, 13.552], [4.203, 1.133, 22.877], [5.599, 1.726, 19.203], [3.094, 5.158, 17.445], [9.573, 8.112, 22.781], [0.321, 6.523, 23.085], [5.527, 8.184, 20.934], [2.742, 4.884, 21.269], [1.02, 3.567, 17.008], [5.729, 1.823, 23.885], [3.795, 5.244, 19.438], [1.316, 6.576, 16.014], [8.599, 3.043, 23.585], [6.877, 6.411, 21.687], [1.001, 5.458, 17.793], [7.987, 0.953, 22.155], [9.192, 1.23, 15.623], [4.271, 5.02, 22.778], [10.096, 7.689, 15.778], [3.047, 8.75, 17.343], [3.659, 0.979, 18.377], [8.256, 8.924, 18.994], [3.427, 3.097, 22.948], [6.502, 1.791, 17.472], [3.604, 7.79, 14.746], [10.157, 7.074, 17.801], [5.5, 6.849, 23.061], [2.681, 1.228, 21.356], [1.634, 6.547, 21.516], [7.095, 5.151, 15.51], [1.911, 6.308, 19.408], [5.959, 4.376, 23.565], [4.344, 3.38, 18.922], [4.686, 9.581, 14.269], [7.034, 2.924, 19.911], [4.068, 7.029, 16.733], [6.788, 2.89, 22.645], [0.236, 3.053, 18.534], [6.852, 7.349, 12.956], [2.494, 10.222, 18.002], [6.86, 7.965, 15.785], [8.15, 7.068, 15.856], [1.688, 3.166, 19.374], [9.132, 4.85, 11.939], [7.365, 6.451, 19.663], [7.396, 4.611, 17.366], [8.892, 4.082, 14.618], [5.889, 8.242, 16.95], [10.272, 0.847, 16.956], [6.479, 8.39, 14.348], [8.419, 2.348, 14.563], [0.541, 3.909, 13.442], [6.097, 10.197, 19.517], [1.599, 0.9, 16.902], [5.405, 10.37, 12.665], [1.456, 10.153, 13.557], [2.94, 0.025, 14.293], [5.627, 1.905, 16.001], [5.568, 0.277, 15.475]]}, "structure_after_r2SCAN": {"cell_angstrom": [10.5, 10.5, 29.0], "elements": "Si Si O O Si O Si O Si Si O O O O O O Si O O Si O O Si O O O O O Si O O O O Si O O Si Si O O Si O Si Si O O Si Si O O O O O O Si O O O O O O O Si O O Si O Si Si O O Si O O O O O O Hf O Hf O O O Hf O O O O O O O Hf O O Hf O O O Hf O Hf Hf Hf Hf O Hf O Hf Hf O Hf O O O O O Hf O O Hf Hf O O Hf Hf O O O O O O O O O Hf Hf O O O Hf O Hf Hf Be Ge Ge Be O O O O O O O Ge O Ge O O O O Ge O Ge O", "tags": "0101000011100001110111100100111111100110000111000101011000111001111011102221111221112111112212221111212212212112212121122121211112111222112111121111111111111111111111", "positions_angstrom": [[4.026, 0.804, 6.084], [9.276, 3.795, 10.685], [7.85, 9.579, 5.238], [8.162, 6.661, 9.767], [6.425, 9.243, 5.996], [7.815, 1.216, 8.452], [9.622, 6.257, 5.914], [5.628, 2.714, 8.732], [4.763, 7.836, 10.592], [3.011, 2.458, 10.62], [1.662, 4.86, 11.244], [0.784, 2.546, 5.394], [5.471, 4.987, 5.445], [0.204, 5.222, 5.213], [9.85, 6.064, 7.532], [3.531, 6.849, 10.319], [6.921, 2.057, 9.505], [1.588, 9.893, 9.377], [6.724, 6.075, 7.506], [6.72, 6.35, 9.07], [10.059, 4.404, 9.444], [3.726, 3.823, 10.133], [1.889, 4.094, 12.658], [9.876, 7.841, 5.567], [8.093, 5.905, 5.404], [4.498, 9.414, 10.463], [2.8, 4.302, 5.333], [1.184, 4.244, 7.406], [9.71, 4.878, 13.454], [6.476, 0.922, 10.568], [1.368, 6.323, 9.241], [2.136, 1.92, 9.358], [0.344, 1.005, 13.459], [4.828, 4.084, 8.998], [5.892, 5.1, 9.67], [3.598, 0.368, 7.618], [8.024, 10.09, 8.362], [2.051, 6.346, 10.728], [5.832, 7.626, 9.425], [4.524, 2.376, 5.928], [1.084, 0.961, 5.697], [5.212, 10.276, 5.612], [9.383, 9.387, 5.808], [8.679, 8.03, 10.518], [0.668, 8.729, 14.418], [4.044, 1.317, 10.928], [1.238, 4.073, 5.794], [2.177, 0.593, 8.407], [4.113, 4.438, 7.585], [4.066, 2.682, 16.074], [6.049, 7.687, 5.597], [5.311, 7.478, 12.089], [2.629, 0.649, 5.216], [8.098, 9.329, 9.763], [9.868, 1.332, 12.198], [6.734, 9.429, 7.598], [9.28, 9.691, 7.413], [1.032, 0.646, 7.284], [7.841, 3.194, 10.21], [2.411, 2.673, 12.12], [1.72, 9.704, 11.905], [10.432, 10.447, 5.115], [4.257, 4.004, 6.028], [1.733, 7.177, 12.087], [10.19, 2.591, 11.259], [0.663, 9.6, 10.679], [10.301, 8.215, 10.49], [0.467, 5.274, 8.426], [5.146, 0.222, 11.162], [8.135, 8.025, 12.052], [9.96, 0.123, 11.133], [6.55, 6.152, 5.911], [5.335, 9.854, 23.126], [7.8, 8.435, 21.783], [2.785, 9.977, 23.239], [1.252, 9.869, 19.364], [2.729, 5.052, 13.652], [0.126, 1.215, 21.301], [2.758, 2.789, 17.573], [10.308, 10.005, 23.282], [9.636, 1.431, 22.929], [5.296, 5.847, 15.817], [-0.036, 8.221, 21.071], [6.716, 2.842, 15.009], [9.404, 4.768, 22.796], [10.154, 6.314, 14.063], [10.054, 9.517, 17.024], [8.44, 1.671, 12.964], [4.682, 6.755, 18.73], [0.15, 4.878, 21.286], [2.896, 6.635, 23.167], [7.825, 4.583, 21.612], [7.915, 4.51, 19.241], [0.4, 3.094, 23.076], [8.269, 6.46, 23.257], [6.556, 10.039, 21.556], [9.838, 4.42, 18.775], [9.832, 1.711, 18.396], [5.117, 5.186, 21.064], [1.947, 6.834, 14.012], [5.364, 1.378, 21.32], [6.265, 8.186, 18.996], [4.04, 8.317, 22.677], [1.73, 3.09, 21.55], [10.038, 8.631, 18.989], [2.552, 8.344, 21.263], [1.441, 10.04, 21.633], [7.157, 5.766, 13.575], [4.092, 1.131, 22.93], [5.533, 1.714, 19.248], [3.015, 5.144, 17.491], [9.462, 8.11, 22.834], [0.209, 6.52, 23.138], [5.405, 8.184, 20.981], [2.63, 4.882, 21.322], [0.944, 3.535, 17.058], [5.617, 1.821, 23.938], [3.701, 5.216, 19.493], [1.241, 6.559, 16.042], [8.487, 3.04, 23.638], [6.766, 6.409, 21.739], [0.923, 5.443, 17.833], [7.875, 0.95, 22.208], [9.144, 1.216, 15.652], [4.159, 5.018, 22.831], [10.023, 7.664, 15.808], [2.988, 8.726, 17.398], [3.585, 0.959, 18.431], [8.181, 8.871, 19.05], [3.316, 3.095, 23.0], [6.429, 1.742, 17.512], [3.554, 7.753, 14.794], [10.077, 7.051, 17.83], [5.388, 6.847, 23.114], [2.57, 1.226, 21.408], [1.523, 6.544, 21.569], [7.027, 5.102, 15.532], [1.812, 6.292, 19.455], [5.848, 4.373, 23.618], [4.273, 3.361, 18.971], [4.646, 9.54, 14.273], [6.973, 2.906, 19.938], [4.009, 6.997, 16.783], [6.677, 2.888, 22.698], [0.17, 3.043, 18.553], [6.819, 7.326, 12.972], [2.424, 10.199, 18.052], [6.794, 7.907, 15.82], [8.085, 7.023, 15.885], [1.613, 3.169, 19.414], [9.105, 4.838, 11.944], [7.266, 6.431, 19.713], [7.339, 4.598, 17.401], [8.841, 4.052, 14.625], [5.83, 8.201, 16.994], [10.21, 0.827, 16.999], [6.44, 8.349, 14.377], [8.375, 2.32, 14.576], [0.493, 3.888, 13.447], [6.036, 10.188, 19.568], [1.536, 0.865, 16.936], [5.398, 10.348, 12.688], [1.398, 10.124, 13.57], [2.9, -0.024, 14.284], [5.576, 1.856, 16.035], [5.498, 0.231, 15.5]]}, "run_times": ["melt and quench of 2 cells with the learned potential PET-MAD, 64 runs (166 atoms): 2,776 to 7,722 s each on 4 vCPUs (AMD EPYC, Intel Xeon).", "r²SCAN relaxation, 128 runs (166 atoms): 108 to 814 s each on 16 vCPUs (AMD EPYC, Intel Xeon).", "HSE06 single point, 4 runs (166 atoms): 473 to 689 s each on 16 vCPUs (AMD EPYC)."]}